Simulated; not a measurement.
{"step": "H2* + Br* → HBr* + H*", "face": "TaSi₂(10-12)", "about": "Part of a network of reactions for the thermal atomic layer deposition of TaSi2 on itself. The slab was cut from the crystal at rev-vdW-DF2's lattice (a = 4.800, c = 6.586 Å), and is 7.6 Å thick, with its lowest 52% of atoms held and Si outermost. In rev-vdW-DF2 it had the lowest surface energy of 24 endings of 6 low-index faces that aren't polar, each in its smallest cell, at chemical potentials midway between those of the film's equilibria with its two neighbouring solids. In rev-vdW-DF2's tests of this slab with Cl, CO and an adatom, a finer k-mesh than the energies' moved an energy of adsorption by up to 0.009 eV (0.6%), a wider cell (where the site was the same) by 0.01 eV (0.7%), and more held layers by 0.06 eV (3.8%), where the percentages are of those energies' mean size.", "method": "Plane-wave PAW DFT in our DFT code. rev-vdW-DF2 made the structures and vibrations, from starts that learned potentials proposed, and r²SCAN+rVV10, optB88-vdW and RPBE are single points on those structures. optB88-vdW is close kin to rev-vdW-DF2, so their agreement shows little, and RPBE has no dispersion, so it binds large fragments too weakly. A star marks what is adsorbed. Each fragment is alone in its cell on a clean face, where a film that grows is crowded and rough. Energies are electronic, with no zero-point energy unless they say so. The slab is Ta27Si60, with its lowest 45 atoms held, in a cell of 1.53 nm² by 25 Å, with a dipole correction. Its k-mesh is 2×2 shifted for structures and 3×3 shifted for energies, which are extrapolated from a Gaussian smearing of 0.2 eV. Each energy had a search for lower electronic states. rev-vdW-DF2's also tested for a magnet, and the other methods have spin only where it found one. Wavenumbers are with the slab held still, so by the reduced mass the stretch of a bond to one of its atoms is too low, by up to about half where that atom is much the lighter. Reactants and products are each at their lowest found, and apart, from runs that aren't among those timed here. For a metal complex that any cycle doses, a whole silane, H2, O2, O3 and N2O, that is only among the forms in which it lands from the gas. Atoms count as bonded within 1.22 times the sum of their covalent radii plus 0.1 Å, and hollows of different stacking aren't told apart.", "search": "The learned potential PET-MAD began 18 scans and 40 guesses with the bonds half made, and refined the lowest, which it also tried at 24 other places. Another learned potential climbed from 32 copies of the lowest tops. DFT tried 4 of the lowest paths, and a lower one may exist. Moves between sites and conformers are taken to be faster than the step. One calculator jumped between all these structures, which is the likely cause of any warning on its trajectory's energy.", "known_errors": ["Against 15 barriers of small molecules on Ru, Rh, Ir and NiAl, derived from measurements (three are those of functionals that match molecular beams, one of them RPBE), the mean absolute error was 0.41 eV (46% of the mean size) in rev-vdW-DF2, 0.50 (55%) in r²SCAN+rVV10, 0.35 (39%) in optB88-vdW and 0.16 (18%) in RPBE. On average rev-vdW-DF2 put the 7 from the gas 0.56 eV (77%) too low, the 5 splittings on the surface 0.29 eV (31%) too low and the 3 recombinations 0.28 eV (22%) too high. In rev-vdW-DF2, 29 differences between them of over 0.2 eV (0.87 on average) were 58% off, and 86% had the right sign. So rev-vdW-DF2 missed our pass mark (0.2 eV and 25%, with differences under 50% off and 85% right in sign). RPBE met it. Trends between faces are barely tested. No measured case had a halogen, a precursor or a large ligand, or was on Mo or a silicide.", "A random 162 steps were searched again on PET-MAD alone, about three times as hard and from another seed. In rev-vdW-DF2 its top was over 0.1 eV lower (about 14% of a typical barrier) in 24, and that much higher in 11. Only 10 of the lower ones were converged saddles that lead to the products, and those were at most 0.5 eV lower.", "As a test of the program alone, VASP made r²SCAN+rVV10 single points on the same structures for 1099 steps of smaller fragments without spin. Its barriers differed from our DFT code's by a mean 0.004 eV (0.6% of their mean size), and by at most 0.03."], "outcome": "The top is a saddle that was converged on DFT's forces, with a negative curvature along its mode. DFT relaxations from its two sides gave the structures before and after it. Those could stop at 0.05 eV/Å, so either may be a shelf and no true minimum.", "top_above_the_reactants_eV": {"rev-vdW-DF2": 1.26, "r²SCAN+rVV10": 1.27, "optB88-vdW": 1.27, "RPBE": 1.38, "range": "0.12 eV, 9% of their mean size (0.01 eV without RPBE)"}, "reaction_energy_eV": {"rev-vdW-DF2": 0.9, "r²SCAN+rVV10": 0.9, "optB88-vdW": 0.92, "RPBE": 0.83, "range": "0.09 eV, 10% of their mean size (0.02 eV without RPBE)", "signs": "agree"}, "rates": {"about": "By transition-state theory, at kT/h over the highest in free energy of the top and the two sides, with no tunnelling, diffusion or count of equivalent paths. Where two fragments meet, a constant is per site, and is to be multiplied by both coverages. The adsorbate's atoms vibrate harmonically on a rigid slab, with imaginary modes and those under 50 cm⁻¹ raised to that, which understates the entropy of what is loosely bound.", "°C": [200, 300, 400], "forward": {"rev-vdW-DF2_zero_point_change_to_the_top_eV": 0.04, "rev-vdW-DF2_prefactor_over_the_top_at_300_°C_per_s": "2.3e+10", "log10_rate_constant_per_s": {"rev-vdW-DF2": [-3.3, -1.1, 0.5], "r²SCAN+rVV10": [-3.5, -1.2, 0.4], "optB88-vdW": [-3.5, -1.2, 0.4], "RPBE": [-4.6, -2.1, -0.4], "range": [1.3, 1.0, 0.9], "range_without_RPBE": [0.2, 0.1, 0.1]}}, "backward": {"rev-vdW-DF2_zero_point_change_to_the_top_eV": 0.0, "rev-vdW-DF2_prefactor_over_the_top_at_300_°C_per_s": "2.3e+12", "log10_rate_constant_per_s": {"rev-vdW-DF2": [8.5, 9.2, 9.7], "r²SCAN+rVV10": [8.4, 9.1, 9.6], "optB88-vdW": [8.6, 9.2, 9.7], "RPBE": [6.5, 7.5, 8.2], "range": [2.1, 1.7, 1.5], "range_without_RPBE": [0.2, 0.1, 0.1]}}}, "in_rev-vdW-DF2": {"apart": {"H2*": "no bond to the slab", "Br*": "Br to 1 Si and 1 Ta", "HBr*": "no bond to the slab", "H*": "H to 1 Si and 1 Ta"}, "along_the_path": {"before": {"eV_against_the_top_on_the_structures_mesh": -0.89, "parting_H1–H2_Å": 0.75, "forming_H2–Br3_Å": 4.19, "bonded": "Br to 1 Si and 1 Ta"}, "top": {"eV_against_the_top_on_the_structures_mesh": 0.0, "parting_H1–H2_Å": 1.72, "forming_H2–Br3_Å": 1.48, "bonded": "H to 1 Si; Br to 1 Ta"}, "after": {"eV_against_the_top_on_the_structures_mesh": -0.02, "parting_H1–H2_Å": 2.48, "forming_H2–Br3_Å": 1.47, "bonded": "H to 1 Si; Br to 1 Ta"}}, "at_the_top": {"bonds_to_the_slab_Å": {"H1–Si(s)": [1.52], "Br3–Ta(s)": [2.92]}, "own_bonds_Å": {"H2–Br3": 1.48}, "bader_charge_e": -0.66, "bader_charges_e": {"H1": -0.62, "H2": 0.13, "Br3": -0.17}, "work_function_eV": {"clean": 4.94, "with_it": 4.7}, "d_band_centre_of_the_bonded_atoms_when_clean_eV": 0.61, "largest_move_of_a_slab_atom_Å": 0.19, "wavenumbers_cm-1": "200i 40 75 98 393 471 670 1878 2113", "structure_Å": "H1 0.00 0.00 1.14; H2 -0.50 -1.29 2.15; Br3 -1.48 -2.30 1.68; Si(s) 0.15 0.16 -0.36; Ta(s) -0.80 -2.47 -1.16"}}, "run_times": ["a search for a fragment's poses with the learned potential PET-MAD (89 atoms): 155 s on 16 vCPUs (AMD EPYC).", "a search for a step's saddles with the learned potential PET-MAD (90 atoms): 1,809 s on 16 vCPUs (AMD EPYC).", "rev-vdW-DF2 search for a saddle and its ends in our DFT code, with the learned potential PET-MAD choosing the steps, 2 runs (90 atoms): 747 to 2,079 s each on 16 vCPUs (AMD EPYC).", "rev-vdW-DF2 relaxation of a slab in our DFT code (87 atoms): 36 s on 16 vCPUs (AMD EPYC).", "rev-vdW-DF2 single point on a slab in our DFT code, with a search for lower electronic states, 3 runs (87 to 90 atoms): 24 to 405 s each on 16 vCPUs (AMD EPYC).", "r²SCAN+rVV10 single point on a slab in our DFT code, with a search for lower electronic states, 2 runs (87 to 90 atoms): 135 to 246 s each on 16 vCPUs (AMD EPYC).", "optB88-vdW single point on a slab in our DFT code, with a search for lower electronic states, 2 runs (87 to 90 atoms): 43 to 112 s each on 16 vCPUs (AMD EPYC).", "RPBE single point on a slab in our DFT code, with a search for lower electronic states, 2 runs (87 to 90 atoms): 48 to 94 s each on 16 vCPUs (AMD EPYC).", "searches for saddles and their ends with a learned potential, and not DFT (90 atoms): 8 s on one shared H100.", "rev-vdW-DF2 force constants of an adsorbate by finite differences in our DFT code (90 atoms): 401 s on 16 vCPUs (AMD EPYC)."]}